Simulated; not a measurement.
{"formula": "CaYGa", "space_group": "Pnma", "property": "plasma frequency and Fermi velocity", "method": {"name": "r²SCAN", "program": "The DFT code and BoltzTraP2 26.3.1", "known_error": "In our tests on 28 metals, its plasma frequencies missed the measured ones by 13% in the median and were mostly too high, most of all in the magnets Fe and FeSn, at 1.7 and 2.6 times the measured."}, "notes": ["BoltzTraP2 interpolated the bands from 1944 irreducible k-points. The sums over the Fermi surface are at 300 K, without spin–orbit coupling. The plasma frequency is Drude's, unscreened. All electrons are taken to have one mean free path λ, which isn't calculated. Correlations that make electrons heavier are left out."], "caution": "Some of these results are doubtful; see the notes after them.", "values": {"plasma_frequency_eV": 0.89, "rms_fermi_velocity_1e5_m_per_s": 3.26, "resistivity_times_mean_free_path_1e-16_ohm_m2": 211, "lowest_plasma_frequency_eV": 0.74, "highest_plasma_frequency_eV": 1.03, "resistivity_times_mean_free_path_along_best_axis_1e-16_ohm_m2": 166, "resistivity_times_mean_free_path_along_worst_axis_1e-16_ohm_m2": 278}, "structure": {"cell": {"a": 7.204, "b": 5.074, "c": 8.86}, "sites": [["Ca", "4c", 0.0121, 0.25, 0.2017], ["Y", "4c", 0.1816, 0.25, 0.5825], ["Ga", "4c", 0.2634, 0.25, 0.9105]], "relaxed_in": "r²SCAN", "starting_structure": "a calculated one from the Alexandria database"}, "ground_state": {"method": "r²SCAN", "program": "dft", "energy_above_hull_meV_per_atom": 21, "magnetic_order": "none"}, "notes_on_the_results": {"notes": ["The plasma frequency is 1.03 eV along b, 0.88 along a and 0.74 along c, with a root mean square of 0.89. On their own k-mesh, these sums have 0.077 states per eV and atom at the Fermi level.", "The resistivity times λ is 166 × 10⁻¹⁶ Ω m² along b, 218 along a and 278 along c, with a harmonic mean of 211.", "In this method it has few carriers, whose number rests on a slight overlap of the bands, so these figures are only rough.", "The remaining notes are on the crystal's structure and ground state.", "Learned potentials relaxed some other structures of this formula and put them higher, and DFT didn't calculate them, so one may still be lower.", "The ground state's bands, in r²SCAN, touch or overlap only slightly, and that functional can close a real gap."]}, "run_times": {"this_property": ["r²SCAN single point with band energies, 9 runs (12 atoms, 144 k-points): from 10 s (bands at 52 k-points) to 76 s (bands at 1,944 k-points) on 16 vCPUs (AMD EPYC), summing to 4.0 min.", "BoltzTraP2, band interpolation and Boltzmann transport, 5 runs (12 atoms): from 3 s (5 bands, 126 irreducible k-points) to 27 s (6 bands, 1,944 irreducible k-points) on 4 vCPUs (AMD EPYC), summing to 43 s.", "Together these used 67 vCPU-minutes."]}}